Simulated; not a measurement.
{"formula": "Sr6ScAl(BO3)6", "space_group": "R-3", "property": "phonon spectrum", "method": {"name": "harmonic phonons by finite displacements in r²SCAN", "program": "The DFT code for the forces and phonopy 4.13 for the interpolation, with our own scripts for the force constants and sums", "known_error": "In our tests of r²SCAN on insulators without moments, the highest optical frequency at Γ, without any longitudinal shift, was typically 1.3% from the measured one (91 crystals) and the entropy at 298 K 1.2% (62), with nine in ten within about 6 and 4%, but one soft polar mode was 30% too low."}, "notes": ["The force constants are from frozen waves at 4 distinct wavevectors, on a superlattice that is at least 15 Å across.", "The LO–TO splitting is from Born charges and ε∞ found by perturbation theory with r²SCAN.", "The optical frequencies at Γ are without the shift of the longitudinal modes.", "The sums over the modes are given whether or not the crystal survives to each temperature, and leave out anharmonicity and thermal expansion.", "An instability between the calculated wavevectors could be missed, as could a weak one to a uniform strain.", "The Debye temperature is that of a Debye spectrum with the same mean frequency, and can lie far from the usual one, which rests on the sound waves.", "The dispersion's lines are in the reciprocal axes of the conventional cell, and run from Γ up to the wave that doubles the primitive cell. A point with * is interpolated, which is least sure for the lowest branches, and can make a real mode imaginary. At ζ = 0 the longitudinal modes have their shift for that direction. Only the lowest and the highest modes are listed, and … stands for the rest.", "Wavevectors q are in the reciprocal axes of the conventional cell. After ≡ comes the shortest equivalent one.", "The remaining notes are on the crystal's structure and ground state.", "The gap in r²SCAN is typically 20 to 30% too narrow, by our tests."], "values": {"has_imaginary_modes": false, "highest_frequency_cm-1": 1376, "optical_frequencies_at_gamma_cm-1": [105, 107, 109, 109, 113, 113, 125, 135, 135, 139, 139, 146, 153, 170, 175, 176, 176, 186, 186, 197, 204, 204, 210, 210, 220, 228, 228, 232, 232, 243, 243, 246, 250, 250, 250, 263, 268, 268, 273, 273, 309, 315, 328, 328, 330, 330, 344, 344, 355, 359, 359, 360, 384, 411, 451, 453, 453, 585, 585, 587, 587, 598, 599, 612, 612, 614, 619, 632, 632, 745, 745, 750, 760, 760, 766, 931, 934, 934, 943, 943, 950, 1212, 1212, 1220, 1233, 1233, 1278, 1278, 1286, 1301, 1301, 1301, 1338], "highest_longitudinal_frequency_at_gamma_cm-1": 1359, "frequencies_at_zone_boundary_cm-1": {"q = (1/2, 0, 1/2)": [71, 79, 84, 90, 100, 106, 110, 120, 125, 126, 129, 131, 137, 143, 143, 150, 156, 162, 171, 175, 187, 192, 197, 198, 204, 211, 217, 218, 221, 228, 230, 235, 236, 241, 242, 252, 258, 261, 263, 266, 268, 280, 284, 293, 328, 329, 332, 338, 340, 344, 346, 355, 356, 361, 372, 420, 427, 450, 452, 458, 581, 583, 586, 590, 597, 603, 609, 612, 617, 629, 631, 634, 745, 748, 758, 762, 765, 766, 931, 932, 934, 943, 946, 948, 1217, 1220, 1231, 1239, 1255, 1268, 1280, 1284, 1292, 1310, 1325, 1367], "q = (0, 0, 3/2) ≡ (0, 1, 1/2)": [79, 79, 93, 100, 103, 103, 108, 116, 116, 118, 118, 140, 140, 141, 151, 151, 162, 163, 176, 176, 187, 187, 192, 198, 198, 209, 209, 222, 222, 227, 228, 234, 234, 240, 240, 254, 254, 258, 259, 259, 285, 285, 286, 295, 321, 321, 342, 342, 348, 348, 349, 354, 369, 369, 373, 389, 409, 454, 454, 460, 583, 583, 592, 592, 602, 606, 607, 607, 619, 627, 627, 631, 745, 745, 752, 767, 770, 770, 929, 929, 934, 945, 948, 948, 1220, 1220, 1233, 1233, 1233, 1260, 1283, 1283, 1299, 1317, 1317, 1367], "q = (0, 1/2, 1) ≡ (1/2, 1/2, 0)": [82, 86, 89, 89, 102, 104, 110, 115, 115, 121, 126, 131, 141, 146, 147, 150, 150, 160, 174, 176, 188, 191, 194, 197, 199, 201, 207, 209, 215, 223, 228, 241, 245, 249, 253, 254, 261, 265, 267, 269, 272, 280, 299, 307, 318, 324, 327, 334, 341, 347, 350, 355, 357, 368, 369, 381, 409, 449, 454, 478, 580, 587, 587, 593, 602, 606, 607, 613, 620, 624, 626, 632, 744, 748, 756, 762, 765, 777, 931, 933, 933, 944, 947, 949, 1211, 1214, 1217, 1237, 1248, 1268, 1281, 1291, 1292, 1311, 1318, 1370]}, "dispersion_cm-1": {"(ζ, 0, 0)": {"ζ = 0": [0, 0, 0, 105, 107, 109, 109, 113, 116, 125, 135, 139, 139, 139, 146, 153, 170, 175, 175, 175, "…", 1286, 1301, 1301, 1338, 1345], "ζ = 3/4*": [74, 84, 97, 100, 104, 105, 110, 113, 114, 118, 124, 128, 138, 141, 145, "…", 1284, 1299, 1307, 1320, 1371], "ζ = 3/2": [82, 86, 89, 89, 102, 104, 110, 115, 115, 121, 126, 131, 141, 146, 147, "…", 1291, 1292, 1311, 1318, 1370]}, "(ζ, ζ, 0)": {"ζ = 0": [0, 0, 0, 105, 107, 109, 109, 113, 116, 125, 135, 139, 139, 139, 146, 153, 170, 175, 175, 175, "…", 1286, 1301, 1301, 1338, 1345], "ζ = 1/3*": [61, 63, 97, 99, 104, 105, 108, 111, 116, 122, 127, 130, 138, 141, 147, "…", 1289, 1294, 1305, 1326, 1365], "ζ = 1/2": [82, 86, 89, 89, 102, 104, 110, 115, 115, 121, 126, 131, 141, 146, 147, "…", 1291, 1292, 1311, 1318, 1370]}, "(0, 0, ζ)": {"ζ = 0": [0, 0, 0, 105, 109, 109, 111, 113, 113, 125, 135, 135, 139, 139, 153, 157, 170, 175, 175, 185, 186, 186, 199, "…", 1283, 1286, 1301, 1301, 1338, 1359], "ζ = 3/4*": [87, 87, 92, 92, 97, 107, 111, 111, 113, 127, 127, 128, 142, 142, 145, 152, 152, 158, 174, 183, 183, 186, "…", 1275, 1275, 1285, 1303, 1309, 1309, 1376], "ζ = 3/2": [79, 79, 93, 100, 103, 103, 108, 116, 116, 118, 118, 140, 140, 141, 151, 151, 162, 163, 176, 176, 187, 187, 192, "…", 1260, 1283, 1283, 1299, 1317, 1317, 1367]}}, "density_of_states": {"bin_width_cm-1": 100, "percent_of_modes": [4, 21, 20, 13, 4, 5, 8, 6, 0, 6, 0, 0, 9, 3]}, "mean_frequency_cm-1": 489, "mean_frequency_by_element_cm-1": {"Sr": 141, "Sc": 277, "Al": 415, "B": 901, "O": 483}, "debye_temperature_of_the_mean_frequency_K": 937, "widest_gap_cm-1": 261, "branch_groups": [{"branches": 60, "range_cm-1": [0, 490], "kinetic_energy_percent": {"O": 55, "Sr": 30}}, {"branches": 12, "range_cm-1": [580, 634], "kinetic_energy_percent": {"O": 89}}, {"branches": 6, "range_cm-1": [744, 777], "kinetic_energy_percent": {"B": 75, "O": 24}}, {"branches": 3, "range_cm-1": [929, 934], "kinetic_energy_percent": {"O": 99}}, {"branches": 3, "range_cm-1": [943, 950], "kinetic_energy_percent": {"O": 98}}, {"branches": 11, "range_cm-1": [1211, 1338], "kinetic_energy_percent": {"B": 73, "O": 26}}, {"branches": 1, "range_cm-1": [1345, 1376], "kinetic_energy_percent": {"B": 69, "O": 31}}], "zero_point_energy_meV_per_atom": 90.9, "vibrational_free_energy_meV_per_atom": {"50 K": 91, "100 K": 89, "200 K": 81, "298 K": 67, "600 K": -9, "1000 K": -162}, "vibrational_entropy_J_per_K_mol_atoms": {"50 K": 1.0, "100 K": 4.2, "200 K": 11.2, "298 K": 17.2, "600 K": 30.6, "1000 K": 42.1}, "isochoric_heat_capacity_J_per_K_mol_atoms": {"50 K": 2.4, "100 K": 7.2, "200 K": 13.2, "298 K": 16.6, "600 K": 21.5, "1000 K": 23.5}, "isochoric_specific_heat_at_298_K_J_per_g_K": 0.558, "mean_on_site_force_constant_N_per_m": {"Sr": 123, "Sc": 243, "Al": 306, "B": 620, "O": 311}, "rms_displacement_along_one_axis_at_298_K_Å": {"Sr": 0.08, "Sc": 0.068, "Al": 0.066, "B": 0.073, "O": 0.084}, "rms_displacement_along_one_axis_at_0_K_Å": {"Sr": 0.04, "Sc": 0.041, "Al": 0.043, "B": 0.052, "O": 0.057}, "rms_displacement_by_axis_at_298_K_Å": {"Sr": {"c": 0.08, "perpendicular to c": 0.08}, "Sc": {"c": 0.064, "perpendicular to c": 0.07}, "Al": {"c": 0.062, "perpendicular to c": 0.068}, "B": {"c": 0.07, "perpendicular to c": 0.074}, "O": {"c": 0.079, "perpendicular to c": 0.087}}}, "structure": {"cell": {"a": 12.04, "c": 9.002}, "sites": [["Sr", "18f", 0.0401, 0.4727, 0.305], ["Sc", "3a", 0, 0, 0], ["Al", "3b", 0, 0, 0.5], ["B", "18f", 0.056, 0.1864, 0.2388], ["O", "18f", 0.0108, 0.2643, 0.1914], ["O", "18f", 0.0279, 0.8754, 0.1428], ["O", "18f", 0.0439, 0.1501, 0.3862]], "relaxed_in": "r²SCAN", "starting_structure": "a calculated one from the Materials Cloud three-dimensional crystals database, as copied in the data set Massive Atomic Diversity"}, "ground_state": {"method": "r²SCAN", "program": "dft", "energy_above_hull_meV_per_atom": 0, "magnetic_order": "none"}, "notes_on_the_results": {"notes": ["The zone's boundary is listed only where a wave doubles the cell. The softest mode there has 74% of its kinetic energy on Sr and 19% on O. Sr moves furthest."]}, "run_times": {"this_property": ["r²SCAN single point (32 atoms, 32 k-points): 24 s on 4 vCPUs (AMD EPYC).", "r²SCAN single point, 149 runs: from 8 s (32 atoms, 32 k-points) to 2.4 min (64 atoms, 16 k-points) on 16 vCPUs (AMD EPYC), summing to 81 min.", "r²SCAN DFPT permittivity and Born charges with their ground state (32 atoms, 3×3×3 k-mesh, further k-points of its own for the field's response): 11 s on 16 vCPUs (AMD EPYC).", "phonopy, phonon spectrum and thermal properties from given force constants (32 atoms): 18 s on 4 vCPUs (Intel Xeon).", "phonopy, phonon density of states from given force constants (32 atoms): 4 s on 4 vCPUs (Intel Xeon).", "phonopy, phonon dispersion from given force constants (32 atoms): 2 s on 4 vCPUs (Intel Xeon).", "Together these used 22 vCPU-hours."]}}